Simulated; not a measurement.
{"formula": "Fr2PuO3", "space_group": "Cmc2_1", "property": "magnetic ordering temperature, exchange couplings and magnons", "method": {"name": "r²SCAN+U (U = 1 eV on Pu) fit to collinear orders' energies, with a classical Monte Carlo", "program": "The DFT code and UppASD 6.0.2", "known_error": "Our tests had too few crystals with such spins to give its error."}, "notes": ["The couplings are from the energies of collinear orders, with the relaxed crystal held. 14 runs were made, in cells of up to 24 atoms. The k-meshes have 18 to 36 points. The order's distortion, which is averaged out of the structure, is left out of these runs too. It lowers the calculated order, so the model can understate that order's stability and its ordering temperature.", "The Curie–Weiss temperature is much rougher than an ordering temperature, and can have the wrong sign where couplings compete.", "With the same couplings, quantum spins S would have mean-field and Curie–Weiss temperatures (S + 1)/S times as large as these classical ones.", "With a U the couplings and magnons may still be too strong. Classical spins order too low, which can hide that in the temperature.", "The remaining notes are on the crystal's structure and ground state.", "Nearly all the compounds of Fr from which the hull is built are copies of like elements' compounds, so a missing competing phase is likelier than usual.", "r²SCAN+U can choose the wrong magnetic order, or give one to a crystal that really has none."], "caution": "Some of these results are doubtful; see the notes after them.", "values": {"neel_temperature_K": null}, "structure": {"cell": {"a": 11.815, "b": 7.781, "c": 6.536}, "sites": [["Fr", "8b", 0.1648, 0.141, 0], ["Pu", "4a", 0, 0.4182, 0.4704], ["O", "4a", 0, 0.1585, 0.4293], ["O", "8b", 0.1172, 0.4886, 0.7283]], "relaxed_in": "r²SCAN+U (U = 1 eV on Pu)", "starting_structure": "a guess, made by putting other elements into another crystal's structure, with its cell estimated from like compounds, by learned potentials and a fit to DFT's volumes"}, "ground_state": {"method": "r²SCAN+U", "program": "dft", "energy_above_hull_meV_per_atom": 0, "magnetic_order": "antiferromagnetic"}, "notes_on_the_results": {"notes": ["Because of the f moments of Pu, none of the figures below is given as a value.", "They are fitted to E = −Σ J e·e over pairs of unit vectors, so a positive J favours parallel spins. There are 5 couplings, out to 7.3 Å, which take in those of longer bonds. Of the couplings, 3 are too small to tell from none, and taken as none. The fit misses the energies by 0.04 meV per spin, where those energies span 7.8 meV per spin. The spins are Pu 4.0 μB, by the orders' net moments. Spin–orbit coupling is left out, and the functional describes the f moments of Pu badly, so what follows may be far from the truth.", "The chief couplings in meV, each with the first atom's number of such neighbours and how their spins lie: Pu–Pu −3.86 (2 at 3.51 Å, opposed), +0.12 (2 at 6.54 Å, parallel).", "All of one atom's couplings add up to: Pu +7.97 meV. In such a sum each counts as positive where it favours this order. In the model, parallel spins lie 7.7 meV per spin above this order, with the structure held.", "In the model this order is stable against every small turn, so no spiral, canting or other order lies lower.", "In a classical Monte Carlo (UppASD) it orders at 0.99 K, against 31 K in mean field. Its couplings of over a twentieth of the strongest join the spins only into chains. The Monte Carlo's figure then rests on what little holds the order together, and on the shape of the sample that was simulated, so it isn't given as a value. Whether and where the real crystal orders would also depend on quantum fluctuations and on the anisotropy, which is left out. The Curie–Weiss temperature is −29 K for these classical spins.", "Magnons, by UppASD's linear spin-wave theory without anisotropy: their band is 4.1 meV wide, and long waves travel at 2.0 km/s in the fastest direction. The long waves' speed in the slowest direction couldn't be settled.", "The remaining notes are on the crystal's structure and ground state.", "The ground state's moments on plutonium are the spins alone, without the orbital moments that spin–orbit coupling brings. The real moments on plutonium, and their order, may be quite different, or they may vanish.", "An order of the f orbitals strains the crystal by up to 0.4% and shifts atoms by up to 0.04 Å, which is averaged out in the structure that is given."]}, "run_times": {"this_property": ["r²SCAN+U single point, 7 runs (24 atoms, spin-polarised): from 26 s to 3.0 min (both of those: 18 k-points) on 16 vCPUs, summing to 10 min.", "r²SCAN+U single point, 7 runs (spin-polarised): from 3.3 min (12 atoms, 36 k-points) to 15 min (24 atoms, 3×3×3 k-mesh) on 4 vCPUs (Intel Xeon), summing to 54 min.", "UppASD, classical Heisenberg Monte Carlo temperature scan with the model's ground state and spin waves (4 spins and 8 couplings per cell, supercells of some thousands of spins): 15 s on 16 vCPUs (Intel Xeon).", "Together these used 6.4 vCPU-hours."]}}